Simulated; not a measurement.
{"formula": "Li3RhO4", "space_group": "C2/m", "property": "electric field gradients and quadrupole couplings", "method": {"name": "r²SCAN", "program": "dft", "known_error": "In our tests on 74 crystals, none a known magnet or with a U, 83 quadrupole couplings lay typically 10% from the measured ones, but small ones can be far off, and in four salts with nearly degenerate d orbitals Fe's Mössbauer splittings were mostly 1.6 to 3 times too large."}, "notes": ["The gradients are for atoms at rest. Vzz is the tensor's principal value of largest size. A coupling is the size of eQVzz/h, for the isotope's tabulated quadrupole moment Q (Stone, IAEA, INDC(NDS)-0833, 2021). A site's number counts its element's sites in the structure's order.", "The gradients are those of the magnetic state, whose order, uneven filling of the orbitals or slight distortion can give a site a gradient or an asymmetry that the structure's symmetry forbids. Where it makes a site's atoms differ, the largest is given. An NQR line leaves out the hyperfine field of that order, which would split it.", "The remaining notes are on the crystal's structure and ground state.", "r²SCAN can choose the wrong magnetic order, or give one to a crystal that really has none."], "caution": "The crystal's structure or ground state is in some doubt; see the notes after the results.", "values": {"sites": {"Li1": {"Vzz_1e21_V_per_m2": -0.06, "asymmetry": 0.12, "Vzz_axis": "towards a neighbouring O", "isotope": "7Li", "quadrupole_coupling_size_MHz": 0.058, "highest_NQR_line_MHz": 0.029}, "Li2": {"Vzz_1e21_V_per_m2": -0.082, "asymmetry": 0.71, "Vzz_axis": "towards a neighbouring O", "isotope": "7Li", "quadrupole_coupling_size_MHz": 0.079, "highest_NQR_line_MHz": 0.043}, "Rh": {"Vzz_1e21_V_per_m2": 1.77, "asymmetry": 0.67}, "O1": {"Vzz_1e21_V_per_m2": -9.4, "asymmetry": 0.46, "isotope": "17O", "quadrupole_coupling_size_MHz": 5.82, "highest_NQR_line_MHz": 1.68}, "O2": {"Vzz_1e21_V_per_m2": 4.29, "asymmetry": 0.26, "isotope": "17O", "quadrupole_coupling_size_MHz": 2.65, "highest_NQR_line_MHz": 0.786}}}, "structure": {"cell": {"a": 9.658, "b": 2.994, "c": 4.97, "beta": 102.58}, "sites": [["Li", "2a", 0, 0, 0], ["Li", "4i", 0.2521, 0, 0.7645], ["Rh", "2d", 0, 0.5, 0.5], ["O", "4i", 0.1145, 0, 0.3883], ["O", "4i", 0.3807, 0, 0.1458]], "relaxed_in": "r²SCAN", "starting_structure": "a calculated one from the Open Quantum Materials Database"}, "ground_state": {"method": "r²SCAN", "program": "dft", "energy_above_hull_meV_per_atom": 0, "magnetic_order": "antiferromagnetic"}, "notes_on_the_results": {"notes": ["The remaining notes are on the crystal's structure and ground state.", "Without a U, the gap in r²SCAN of a compound with moments on an open d shell can be several times too narrow.", "The ground state leaves out spin–orbit coupling, which is strong on Rh, and can change or remove the moments, and with them the order and any gap."]}, "run_times": {"this_property": ["r²SCAN single point with electric field gradients (16 atoms, 324 k-points, spin-polarised): 22 s on 16 vCPUs (Intel Xeon)."]}}